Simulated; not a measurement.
{"formula": "Ca3CoScO6", "space_group": "R-3c", "property": "orbital make-up of the electronic states", "method": {"name": "r²SCAN+U (U = 2.3 eV on Co), with Löwdin's projections of the states", "program": "our DFT code", "known_error": "In our tests on eleven compounds of Cr to Ni, VASP's U, which acts on other orbitals than our DFT code's, gave the d states 1 to 9 points more of the valence edge, in one made the lowest empty state another band's, and moved the d states' centre up by up to 0.4 eV and the anion's p down by up to 0.6 in the five where those were compared, while another choice of orbitals often changes a share by 10 to 60% of itself."}, "notes": ["Our DFT code projects the states on free atoms' orbitals, made orthogonal by Löwdin's method, and our own script averages over energy, so counts and shares are approximate.", "A shell's centre is the mean energy of the middle 80% of its filled states, over all its element's atoms, and its marks are the means around their 10% and 90% points. Its count includes its share of the bonds, so a formally empty shell has one too.", "What a shell has below the lowest energy that is counted, as in the 2s bands of N, O and F, is left out, so its count can be short.", "Energies are from the valence-band top, and states are counted down to −12 eV. A shell may have gaps between its marks, so its centre is a mean and needn't be a level. Weight in a distant band can pull a mark far out, and the centre too.", "The U lowers the filled states of the shell that it acts on and raises the empty ones, so these figures depend on its size.", "The shares of the highest filled and the lowest empty state are means over any states that are degenerate with them. Those within 0.3 eV can differ, since a flatter band nearby can outweigh that state.", "The rest of the states lies in shells that aren't named, such as most elements' outer s, or in no orbital, as between the atoms. Most metals' empty p shells aren't projected on, so their neighbours' counts and shares take in part of that weight.", "The empty d shell of Ca is projected on for the shares, and not for the counts.", "The d shells of Ca and Sc are wide enough to take in part of the neighbours' states, so their weight in the filled states can be too high.", "The remaining notes are on the crystal's structure and ground state.", "In a compound of low-spin Fe, Co or Ni without moments, the gap in r²SCAN+U can be too wide as well as too narrow."], "structure": {"cell": {"a": 9.146, "c": 10.512}, "sites": [["Ca", "18e", 0.3682, 0, 0.25], ["Co", "6b", 0, 0, 0], ["Sc", "6a", 0, 0, 0.25], ["O", "36f", 0.0232, 0.178, 0.3881]], "relaxed_in": "r²SCAN+U (U = 2.3 eV on Co)", "starting_structure": "a calculated one from the Materials Project"}, "values": {"filled_shells": {"Co 3d": {"electrons_per_atom": 7.2, "centre_eV": -2.06, "lower_mark_eV": -4.2, "upper_mark_eV": -0.3}, "Sc 3d": {"electrons_per_atom": 1.3, "centre_eV": -2.69, "lower_mark_eV": -4.4, "upper_mark_eV": -1.0}, "O 2p": {"electrons_per_atom": 5.2, "centre_eV": -2.3, "lower_mark_eV": -4.1, "upper_mark_eV": -0.6}}, "shares_within_0.3_eV_of_the_valence_band_top_percent": {"O 2p": 50, "Co 3d": 46, "Ca 3d": 2, "Sc 3d": 1, "the rest": 2}, "shares_within_0.3_eV_of_the_conduction_band_bottom_percent": {"Co 3d": 63, "O 2p": 27, "Ca 3d": 5, "Sc 3d": 1, "the rest": 5}, "shares_of_the_highest_filled_state_percent": {"O 2p": 55, "Co 3d": 42, "Ca 3d": 1, "the rest": 1}, "shares_of_the_lowest_empty_state_percent": {"Co 3d": 63, "O 2p": 22, "Ca 3d": 7, "Sc 3d": 3, "the rest": 5}}, "ground_state": {"method": "r²SCAN+U", "program": "our DFT code", "energy_above_hull_meV_per_atom": 0, "magnetic_order": "none"}, "run_times": {"this_property": ["Our DFT code, r²SCAN+U single point with density of states, 2 runs (22 atoms, 4×4×4 k-mesh, 9×9×9 k-mesh for the density of states): 16 to 30 s each on 16 vCPUs (AMD EPYC).", "Of these, the runs added for the analysis of the shells used 4.3 vCPU-minutes.", "Of these, the runs added for the analysis of the band edges used 8.0 vCPU-minutes."]}}